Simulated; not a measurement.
{"formula": "Mn3Ge", "space_group": "I4/mmm", "property": "magnetic moments under pressure", "method": {"name": "r²SCAN, from cells of slightly less and more volume with the shape and atoms relaxed, at 0 K", "program": "dft", "known_error": "In our tests of r²SCAN on three strongly magnetic metals, the net moment's fall with pressure was within 12% of the measured one in two of them, but three times too small in YFe₂, and in 29 crystals whose d ln m/d ln V was 1 or more, another meta-GGA found no magnetic order in half, and typically differed by a factor of two in the rest."}, "notes": ["r²SCAN can give V, Cr or Mn moments that are too large, or that the real metal lacks, and may then make it far too soft. In one test, on ten metals in which a third or more of the atoms were of those elements and had at least 1 μB, three bulk moduli were 24 to 43% below the measured ones, and the rest within 18%.", "The remaining notes are on the crystal's structure and ground state.", "r²SCAN can give a metal moments that are too large, or that the real one lacks, and can choose the wrong order.", "r²SCAN's large moments on Mn made several metals' volumes over 5% too large in our tests."], "structure": {"cell": {"a": 3.754, "c": 7.286}, "sites": [["Mn", "2a", 0, 0, 0], ["Mn", "4d", 0, 0.5, 0.25], ["Ge", "2b", 0, 0, 0.5]], "relaxed_in": "r²SCAN", "starting_structure": "a calculated one from the Open Quantum Materials Database"}, "values": {"log_moment_slope_with_log_volume": 1.15, "hydrostatic_bulk_modulus_GPa": 120}, "measured": ["Measured on Mn3Ge (hexagonal kagome, antiferromagnetic, P63/mmc): bulk modulus 65.9 GPa (single crystal, 300 K, resonant ultrasound spectroscopy).", "Measured on Mn3Ge (hexagonal, P63/mmc): bulk modulus 66 GPa (resonant ultrasound spectroscopy)."], "ground_state": {"method": "r²SCAN", "program": "dft", "energy_above_hull_meV_per_atom": 0, "magnetic_order": "ferrimagnetic"}, "notes_on_the_results": {"notes": ["With 2% less and more volume (steps of 0.02 in ln V), and the shape and atoms relaxed, in the same magnetic order, the pressure changes by +2.63 and −2.18 GPa, which is a bulk modulus of 120 GPa. Each 1% of volume changes a by 0.26% and c by 0.48%.", "The integral of the spin density's size, which is 2.27 μB per atom, changes by −2.17% when squeezed and by +2.43% when stretched, so d ln m/d ln V is 1.15. The net moment changes by −0.038 and +0.072 μB per formula unit."]}, "run_times": {"this_property": ["r²SCAN relaxation in a fixed cell, 5 runs (4 atoms, 4,500 k-points, spin-polarised, 1 step): 10 to 11 s each on 16 vCPUs (AMD EPYC), summing to 52 s."]}}